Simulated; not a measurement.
{"formula": "Ba3Ga2Sb4", "space_group": "C2/m", "property": "orbital make-up of the electronic states", "method": {"name": "r²SCAN+rVV10, with Löwdin's projections of the states", "program": "our DFT code", "known_error": "In our tests on 61 crystals, our DFT code and VASP agreed within 0.05 eV on a centre and 1 point on a share nine times in ten, but another choice of orbitals often changes a share by 10 to 60% of itself, and typically moves a centre by 0.1 eV, or by 0.3 for an early metal's d and 0.7 for a metal's p."}, "notes": ["Our DFT code projects the states on free atoms' orbitals, made orthogonal by Löwdin's method, and our own script averages over energy, so counts and shares are approximate.", "A shell's centre is the mean energy of the middle 80% of its filled states, over all its element's atoms, and its marks are the means around their 10% and 90% points. Its count includes its share of the bonds, so a formally empty shell has one too.", "Energies are from the Fermi level, and states are counted down to −17 eV. A shell may have gaps between its marks, so its centre is a mean and needn't be a level. Weight in a distant band can pull a mark far out, and the centre too.", "Densities of states are of both spins, and are converged to about 5%, except beside narrow peaks and in dips. Those at the Fermi level are averaged over about 0.1 eV, so beside a steep edge they take in its tail.", "The rest of the states lies in shells that aren't named, such as most elements' outer s, or in no orbital, as between the atoms. Most metals' empty p shells aren't projected on, so their neighbours' counts and shares take in part of that weight.", "The empty d shell of Ba is projected on for the shares, and not for the counts.", "The d shell of Ba is wide enough to take in part of the neighbours' states, so its weight at the Fermi level can be too high.", "These states are calculated without spin–orbit coupling, which would split Ba 5p and Sb 5p."], "values": {"filled_shells": {"Ba 5p": {"electrons_per_atom": 6.0, "centre_eV": -13.82, "lower_mark_eV": -14.1, "upper_mark_eV": -13.2}, "Ga 4s": {"electrons_per_atom": 1.3, "centre_eV": -6.38, "lower_mark_eV": -10.2, "upper_mark_eV": -2.5}, "Ga 4p": {"electrons_per_atom": 2.0, "centre_eV": null, "lower_mark_eV": null, "upper_mark_eV": -1.3}, "Sb 5s": {"electrons_per_atom": 1.7, "centre_eV": -8.85, "lower_mark_eV": -10.4, "upper_mark_eV": -5.0}, "Sb 5p": {"electrons_per_atom": 4.1, "centre_eV": -2.07, "lower_mark_eV": -5.1, "upper_mark_eV": -0.7}}, "states_at_the_fermi_level_per_eV_per_atom": 0.15, "mean_states_per_eV_per_atom_in_ranges_from_the_fermi_level": {"−1.5 to 0 eV": 0.57, "−0.3 to 0 eV": 0.34, "0 to 0.3 eV": 0.12, "0 to 1.5 eV": 0.34}, "shares_at_the_fermi_level_percent": {"Sb 5p": 50, "Ba 5d": 17, "Ga 4s": 13, "Ga 4p": 11, "Sb 5s": 4, "the rest": 5}, "states_at_the_fermi_level_per_eV_per_atom_of_its_element": {"Ba 5d": 0.075, "Ga 4s": 0.089, "Ga 4p": 0.074, "Sb 5s": 0.014, "Sb 5p": 0.17}}, "structure": {"cell": {"a": 17.307, "b": 4.67, "c": 8.13, "beta": 109.77}, "sites": [["Ba", "2a", 0, 0, 0], ["Ba", "4i", 0.1347, 0, 0.5574], ["Ga", "4i", 0.333, 0, 0.0226], ["Sb", "4i", 0.2137, 0, 0.1832], ["Sb", "4i", 0.4773, 0, 0.2921]], "relaxed_in": "r²SCAN+rVV10", "starting_structure": "a calculated one from the Open Quantum Materials Database"}, "ground_state": {"method": "r²SCAN+rVV10", "program": "our DFT code", "energy_above_hull_meV_per_atom": 51, "magnetic_order": "none"}, "notes_on_the_results": {"notes": ["Part of Ga 4p lies far down, among the s bands, which pull its lower mark down to −9.8 eV, and can pull its centre too, which comes out at −4.03 eV, so neither is given as a value.", "Within 1.5 eV of the Fermi level the density of states, per eV and atom and averaged over about 0.1 eV, is highest (0.96) at −1.25 eV. Within 1.5 eV of the Fermi level it is lowest (0.097) at +0.50 eV."]}, "run_times": {"this_property": ["Our DFT code, r²SCAN+rVV10 single point with density of states, 2 runs (9 atoms, 320 k-points, 2,025-point k-mesh for the density of states): 87 s each on 16 vCPUs (AMD EPYC).", "Of these, the runs added for the analysis of the shells (methods run: r²SCAN+rVV10) used 23 vCPU-minutes.", "Of these, the runs added for the analysis of the Fermi level (methods run: r²SCAN+rVV10) used 23 vCPU-minutes.", "A calculation may also rest on runs that weren't added for it."]}}